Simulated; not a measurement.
{"formula": "Mn2PtAu4", "space_group": "C2/m", "property": "magnetic ground state among collinear orders", "method": {"name": "r²SCAN", "program": "dft", "known_error": "On metals of V to Ni other than oxides and halides in our tests, it told rightly whether a magnet has a net moment or is an antiferromagnet in 82 of 96, made strong magnets' net moments 14% too large on average, and gave moments to 13 of 22 that have no magnetic order. Its competing phases and elements may have used any of our builds. Put on one zero, their energies agreed within 0.13 meV per atom in nine of ten, but about one magnetic run in fifty ended in another state."}, "notes": ["The moments are spins alone, and a site's is that within a sphere whose radius is about 0.4 of its atom's shortest bond.", "A label such as Au1 counts that element's sites, in the structure's order.", "The values with spin–orbit coupling rest on a further run, with no atom moved and the spins started along c. All the others leave it out.", "Moments that are too large can reverse the polarisation's sign, as they do in iron.", "In our tests r²SCAN made most magnetic metals' net moments too large, a few by over half. A weak moment can be several times too large, and even a large one may not be real."], "caution": "Some of these results are doubtful; see the notes after them.", "values": {"magnetic_order": "ferromagnetic", "kind_of_order_is_decided_in_this_method": true, "net_moment_μB_per_formula_unit": 8.83, "magnetisation_T": 0.89, "site_moments_μB": {"Mn": 4.21, "Pt": 0.16, "Au1": 0.05, "Au2": 0.04}, "spin_polarisation_at_fermi_level_percent": -6, "with_spin_orbit": {"sizes_of_spin_moments_μB": {"Mn": 4.19, "Pt": 0.14}, "net_spin_moment_μB_per_formula_unit": 8.69}, "without_it_on_the_same_k_points": {"sizes_of_spin_moments_μB": {"Mn": 4.2, "Pt": 0.15}, "net_spin_moment_μB_per_formula_unit": 8.77}, "list_of_orders": [{"order": "parallel spins", "energy_meV_per_magnetic_atom": 0}, {"order": "spins opposed in all of the Mn–Mn pairs at 3.09 Å, 1/3 at 3.89 Å and all at 4.90 Å", "energy_meV_per_magnetic_atom": 11.1}, {"order": "spins opposed in all of the Mn–Mn pairs at 3.09 Å, none at 3.89 Å and none at 4.90 Å", "energy_meV_per_magnetic_atom": 23}, {"order": "spins opposed in all of the Mn–Mn pairs at 3.09 Å, 1/3 at 3.89 Å and none at 4.90 Å", "energy_meV_per_magnetic_atom": 25}]}, "structure": {"cell": {"a": 9.264, "b": 3.891, "c": 6.436, "beta": 96.8}, "sites": [["Mn", "4i", 0.4275, 0, 0.2707], ["Pt", "2a", 0, 0, 0], ["Au", "4i", 0.136, 0, 0.4298], ["Au", "4i", 0.2847, 0, 0.8551]], "relaxed_in": "r²SCAN", "starting_structure": "a calculated one from the Alexandria database"}, "ground_state": {"method": "r²SCAN", "program": "dft", "energy_above_hull_meV_per_atom": 60}, "notes_on_the_results": {"notes": ["By their coarse meshes of k-points, the list's energies can be several meV off.", "The polarisation is averaged over about 0.1 eV, and is negative since it favours the minority spin.", "This is the lowest state found from 13 collinear starts. The list's distances and energies, per Mn, are from rougher runs with fewer k-points, on the structure relaxed from parallel spins. With the two compared states relaxed and with the full k-points, the best other state lies 5.0 meV per Mn higher. The list leaves out further states, from +26 up."]}}